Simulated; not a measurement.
{"material": "ZrO2 with Gd on 6.25% of the cation sites and compensating vacancies on 1.56% of the O sites, stress-free", "series": ["Fluorite oxides with 2 Gd on cation sites and 1 anion vacancy, in a cell of 32 formula units, stress-free: the host changes", "ZrO2 with 2 X on cation sites and 1 anion vacancy, in a cell of 32 formula units, stress-free: the element X changes", "ZrO2 with 2n Gd on cation sites and n anion vacancies, in a cell of 32 formula units, stress-free: the number n changes"], "method": "Plane-wave PAW DFT in our DFT code, with static nuclei, in a neutral periodic cell of 32 formula units, Zr30Gd2O63. Structures were searched with the learned potential PET-MAD, which also proposed the steps, and relaxed on r²SCAN+rVV10's forces at the k-point (¼, ¼, ¼). Values in r²SCAN, PBEsol and LDA are each relaxed again in that functional, on its own lattice, and HSE06's are single points on the r²SCAN+rVV10 structures. Energies, gaps and charges are taken on four k-points that include Γ, after a search for lower electronic states, which also tries spin in the main method, and in the others if the gap is narrow. A gap is between the last filled and the first empty level there, a defect's included. The smooth cutoff is centred at 570 eV, or 510 eV in HSE06. The cell's edges are free and its angles held. The polar phase's long axis is a, its polar and spacer layers alternate along b, and its polar axis is c. Space groups are those of the pure oxides. The starting state was tested for a plateau by relaxing its atoms further, towards 0.001 eV/Å, and then its cell if they moved, and any fall of over 0.5 meV per formula unit was kept. The reversed states and any minimum on a route weren't tested so. The cations are in one fixed quasi-random arrangement. The 4f shell of Gd is held in the core. Coordinations are Hoppe's effective ones, with their weighted bond lengths. The dopants' and vacancies' sites aren't searched again in the reversed state, so it can differ in energy. Uniform reversal is a climbing elastic band on which the rows of anions along c are held in step, as is the ions' net shift along a and b. The atoms are otherwise free. A barrier is its top over the starting state. That top wasn't tested for a second unstable direction, so a lower way may lie beside it. The polarisation is half the charge that a reversal moves along c, by Berry phases. Those phases, and the images' and the reversed state's energies, are at (¼, ¼, ¼). The steepest slope is the field along c at which the band's own path would run downhill throughout. Nothing is relaxed in a field, so it only estimates the intrinsic coercive field. Real films switch by nuclei and moving walls, at lower fields. The free path holds no atoms, and its barrier depends on the cell's size. It was searched with PET-MAD, on which its way between the saddles rests. The other methods have only the saddle that is highest in the main one.", "known_errors": ["The checks against measurements give mean differences, for r²SCAN+rVV10 unless another method is named. Our marks were set beforehand. A value's is in brackets, and changes between compositions or stresses have to be within 50% of their size, with 80% going the right way.", "The polarisation by the tetragonal route, against spontaneous ones inferred from Y-doped HfO2 films: 12% off on 3 values (mark 20%). This met our marks.", "That polarisation, against √3 times the remanent one of (111) HfO2 films with Ce, Y or Zr: 2.1 times as large on 5 values (mark 20%); the changes are 46% off; 2 of 2 go the right way. This missed our marks. A remanent value counts only the part of a film that is polar and switches.", "The steepest slope of a uniform reversal's energy against its polarisation, on the route where it's least, against the coercive fields along c of (111) HfO2 films with Ce, Y or Zr: 7.7 times as large on 5 values (mark 50%). This missed our marks. Films switch by nuclei and moving walls.", "Barriers have no measured values. Other dopants weren't checked, nor the effects of vacancies or strain.", "VASP's r²SCAN+rVV10 differs by 4% on 22 barriers (of 74 meV per formula unit on average).", "In undoped crystals, on 24 barriers (of 106 meV per formula unit on average), the differences from the RPA are 5% for r²SCAN+rVV10, 7% for r²SCAN, 5% for PBEsol, 9% for LDA and 12% for HSE06.", "The free path is searched twice, the second time harder, and the lower sound one is kept. ", "Our DFT code warns that the Berry phases' mesh is coarse, but 2×2×4 k-points changed 15 polarisations by 0.3% at most.", "Another quasi-random arrangement of the dopants changed 48 uniform barriers by 11% on average, and 37 meV per formula unit at most."], "starting_state": {"r²SCAN+rVV10": {"a_b_c_A": [5.277, 5.088, 5.124], "volume_per_cation_site_A3": 34.39, "by_element": {"Gd": {"coordination": 6.9, "bond_A": 2.323, "bader_charge_e": 2.21}, "Zr": {"coordination": 6.6, "bond_A": 2.143, "bader_charge_e": 2.69}, "O": {"coordination": 3.4, "bond_A": 2.148, "bader_charge_e": -1.35}}, "mean_anion_shifts_from_fluorite_A": {"tetragonal_along_a": 0.331, "polar_along_c": 0.26, "antipolar_along_c": 0.251}}, "gap_eV": {"r²SCAN+rVV10": 3.96, "HSE06": 5.05}}, "uniform_reversal": {"by the tetragonal structure": {"motion": "The threefold oxygens go back through their fluorite sites, and the same layers end polar.", "barrier_meV_per_formula_unit": {"r²SCAN+rVV10": 27.8, "r²SCAN": 27.2, "HSE06": 27.4}, "polarisation_uC_per_cm2": {"r²SCAN+rVV10": 47.7, "r²SCAN": 46.1, "PBEsol": 48.6, "LDA": 49.7}, "steepest_slope_as_a_field_there_and_back_MV_per_cm": {"r²SCAN+rVV10": [7.3, 5.3], "r²SCAN": [6.1, 4.4], "PBEsol": [6.8, 5.3], "LDA": [10.2, 8.7]}, "reversed_state's_energy_meV_per_formula_unit": {"r²SCAN+rVV10": 15.7, "r²SCAN": 15.0, "PBEsol": 14.2, "LDA": 15.2}, "r²SCAN+rVV10": {"tetragonal_minimum": "yes", "note": "A structure on the way lies below both polar states, so they're only metastable against it.", "anions'_mean_travel_against_the_cations_A": 0.522, "effective_charge_of_an_anion_over_that_travel_e": -1.99, "images": {"charge_switched_uC_per_cm2": [0.0, 5.8, 12.5, 21.4, 27.5, 35.8, 45.8, 57.5, 67.2, 76.5, 82.8, 89.1, 95.3], "energy_meV_per_formula_unit": [0.0, 3.4, 10.6, 15.5, 13.2, 4.4, -2.3, 6.8, 21.5, 27.8, 25.4, 19.3, 15.7], "largest_force_left_eV_per_A": 0.08}}, "top": {"r²SCAN+rVV10": {"a_b_c_A": [5.252, 5.111, 5.127], "volume_per_cation_site_A3": 34.41, "by_element": {"Gd": {"coordination": 7.2, "bond_A": 2.326, "bader_charge_e": 2.22}, "Zr": {"coordination": 6.4, "bond_A": 2.137, "bader_charge_e": 2.69}, "O": {"coordination": 3.2, "bond_A": 2.145, "bader_charge_e": -1.35}}, "mean_anion_shifts_from_fluorite_A": {"tetragonal_along_a": 0.292, "polar_along_c": -0.15, "antipolar_along_c": -0.122}}, "gap_eV": {"r²SCAN+rVV10": 4.18, "HSE06": 5.28}}}, "with the layers changing roles": {"motion": "The spacer layers turn polar as the polar ones turn into spacers. Halfway is the Pbcn structure, or the tetragonal one where the antipolar shift vanishes.", "barrier_meV_per_formula_unit": {"r²SCAN+rVV10": 20.2, "r²SCAN": 20.5, "PBEsol": 20.4, "HSE06": 20.4}, "polarisation_uC_per_cm2": {"r²SCAN+rVV10": 47.7, "r²SCAN": 45.9, "PBEsol": 48.4, "LDA": 49.6}, "steepest_slope_as_a_field_there_and_back_MV_per_cm": {"r²SCAN+rVV10": [4.9, 5.0], "r²SCAN": [5.2, 5.1], "PBEsol": [4.9, 4.9], "LDA": [8.0, 6.8]}, "reversed_state's_energy_meV_per_formula_unit": {"r²SCAN+rVV10": 5.8, "r²SCAN": 5.1, "PBEsol": 6.7, "LDA": 8.5}, "antipolar_shift_near_halfway_A": {"r²SCAN+rVV10": 0.01, "r²SCAN": 0.01, "PBEsol": 0.01, "LDA": 0.01}, "r²SCAN+rVV10": {"anions'_mean_travel_against_the_cations_A": 0.524, "effective_charge_of_an_anion_over_that_travel_e": -1.98, "images": {"charge_switched_uC_per_cm2": [0.0, 13.0, 24.2, 36.1, 48.2, 47.8, 48.3, 47.4, 53.5, 61.2, 73.2, 83.4, 95.3], "energy_meV_per_formula_unit": [0.0, 10.3, 16.5, 9.5, 3.7, 3.4, 3.7, 3.4, 5.2, 12.5, 20.2, 15.9, 5.8], "largest_force_left_eV_per_A": 0.07}}, "top": {"r²SCAN+rVV10": {"a_b_c_A": [5.245, 5.118, 5.118], "volume_per_cation_site_A3": 34.35, "by_element": {"Gd": {"coordination": 7.5, "bond_A": 2.346, "bader_charge_e": 2.22}, "Zr": {"coordination": 6.4, "bond_A": 2.138, "bader_charge_e": 2.69}, "O": {"coordination": 3.3, "bond_A": 2.147, "bader_charge_e": -1.35}}, "mean_anion_shifts_from_fluorite_A": {"tetragonal_along_a": 0.284, "polar_along_c": -0.133, "antipolar_along_c": 0.114}}, "gap_eV": {"r²SCAN+rVV10": 4.33, "HSE06": 5.44}}}, "across the cation planes": {"motion": "The threefold oxygens go on through a plane of cations, by the Pbcm structure. That moves charge the opposite way to the other two routes.", "barrier_meV_per_formula_unit": {"r²SCAN+rVV10": 143.7, "r²SCAN": 155.9, "PBEsol": 146.6, "LDA": 144.0, "HSE06": 177.1}, "polarisation_uC_per_cm2": {"r²SCAN+rVV10": 67.6, "r²SCAN": 68.6, "PBEsol": 67.4, "LDA": 68.1}, "steepest_slope_as_a_field_there_and_back_MV_per_cm": {"r²SCAN+rVV10": [15.1, 13.8], "r²SCAN": [16.1, 14.6], "PBEsol": [16.0, 14.6], "LDA": [16.7, 14.6]}, "reversed_state's_energy_meV_per_formula_unit": {"r²SCAN+rVV10": 16.5, "r²SCAN": 16.1, "PBEsol": 14.8, "LDA": 15.4}, "r²SCAN+rVV10": {"anions'_mean_travel_against_the_cations_A": 0.735, "effective_charge_of_an_anion_over_that_travel_e": -2.01, "images": {"charge_switched_uC_per_cm2": [0.0, 7.7, 17.5, 31.3, 48.9, 69.1, 87.0, 103.4, 117.2, 127.5, 135.3], "energy_meV_per_formula_unit": [0.0, 6.6, 32.4, 76.8, 122.9, 143.4, 126.9, 86.8, 46.7, 23.0, 16.5], "largest_force_left_eV_per_A": 0.06}}, "top": {"r²SCAN+rVV10": {"a_b_c_A": [5.31, 5.033, 5.024], "volume_per_cation_site_A3": 33.57, "by_element": {"Gd": {"coordination": 6.9, "bond_A": 2.324, "bader_charge_e": 2.2}, "Zr": {"coordination": 6.1, "bond_A": 2.126, "bader_charge_e": 2.67}, "O": {"coordination": 3.0, "bond_A": 2.12, "bader_charge_e": -1.34}}, "mean_anion_shifts_from_fluorite_A": {"tetragonal_along_a": 0.373, "polar_along_c": 0.624, "antipolar_along_c": 0.622}}, "gap_eV": {"r²SCAN+rVV10": 3.53, "HSE06": 4.63}}}}, "easiest_uniform_route": {"r²SCAN+rVV10": "with the layers changing roles", "r²SCAN": "with the layers changing roles", "PBEsol": "with the layers changing roles", "HSE06": "with the layers changing roles"}, "lowest_free_path_found": {"search": "PET-MAD relaxed 14 paths, towards 3 reversed states. The one that was kept, by its r²SCAN+rVV10 top, began as the route with the layers changing roles, taken as a moving front. It has 2 high summits in PET-MAD, of which r²SCAN+rVV10 refined 1.", "barrier_meV_per_formula_unit": {"r²SCAN+rVV10": 15.8, "r²SCAN": 16.0, "PBEsol": 16.1, "LDA": 13.9, "HSE06": 15.1}, "r²SCAN+rVV10": {"barrier_eV_per_cell": 0.51, "barrier_over_the_lowest_uniform_one": 0.78, "rows_of_oxygen_at_the_top": {"under a fifth of the way": 0, "on their way": 7, "over four fifths of the way": 9}}, "top": {"r²SCAN+rVV10": {"a_b_c_A": [5.246, 5.116, 5.122], "volume_per_cation_site_A3": 34.37, "by_element": {"Gd": {"coordination": 7.4, "bond_A": 2.352, "bader_charge_e": 2.22}, "Zr": {"coordination": 6.4, "bond_A": 2.139, "bader_charge_e": 2.69}, "O": {"coordination": 3.3, "bond_A": 2.148, "bader_charge_e": -1.35}}, "mean_anion_shifts_from_fluorite_A": {"tetragonal_along_a": 0.293, "polar_along_c": -0.157, "antipolar_along_c": 0.143}}, "gap_eV": {"r²SCAN+rVV10": 4.31, "HSE06": 5.43}}}, "changes": {"from": "ZrO2, stress-free", "the barrier to uniform reversal by the tetragonal structure, in meV per formula unit": {"r²SCAN+rVV10": -14.4, "HSE06": -13.7, "methods_agree_on_the_sign": "yes"}, "the barrier to uniform reversal with the layers changing roles, in meV per formula unit": "Not compared, as the two cases' bands pass by different structures halfway.", "the barrier to uniform reversal across the cation planes, in meV per formula unit": {"r²SCAN+rVV10": 14.6, "r²SCAN": 13.5, "PBEsol": 11.8, "LDA": 13.3, "HSE06": 13.3, "methods_agree_on_the_sign": "yes"}, "the barrier on the lowest free path found, in meV per formula unit": {"r²SCAN+rVV10": -26.4, "r²SCAN": -24.8, "PBEsol": -25.5, "LDA": -24.4, "HSE06": -25.8, "methods_agree_on_the_sign": "yes", "note": "The two paths lead to different reversed states, by different routes, which the methods can rank differently. The two paths differ in kind, as only one has its rows in step at its top."}, "the polarisation that reverses by the tetragonal structure, in μC/cm²": {"r²SCAN+rVV10": -6.0, "r²SCAN": -5.6, "PBEsol": -5.9, "LDA": -6.7, "methods_agree_on_the_sign": "yes"}, "the polarisation that reverses across the cation planes, in μC/cm²": {"r²SCAN+rVV10": 1.1, "r²SCAN": 0.8, "PBEsol": 1.2, "LDA": 2.0, "methods_agree_on_the_sign": "yes"}}, "r²SCAN+rVV10_structure_at_the_top_with_the_layers_changing_roles": {"cell_A": [[10.489, 0.0, 0.0], [0.0, 10.237, 0.0], [0.0, 0.0, 10.236]], "fractional_positions": {"Gd": "0.9984 0.0113 0.0250; 0.2436 0.5033 0.2667", "Zr": "0.0106 0.9972 0.5249; 0.0068 0.2518 0.2780; 0.9940 0.2602 0.7781; 0.0098 0.5086 0.0099; 0.0112 0.4949 0.5229; 0.9939 0.7483 0.2676; 0.9902 0.7606 0.7740; 0.2427 0.9967 0.2791; 0.2433 0.9995 0.7758; 0.2584 0.2551 0.0205; 0.2619 0.2551 0.5244; 0.2467 0.5015 0.7714; 0.2537 0.7644 0.0265; 0.2602 0.7567 0.5275; 0.5082 0.9928 0.0331; 0.5115 0.9953 0.5294; 0.4949 0.2530 0.2790; 0.4911 0.2588 0.7770; 0.5107 0.4924 0.0305; 0.5100 0.4936 0.5286; 0.4874 0.7521 0.2770; 0.4869 0.7556 0.7806; 0.7435 0.9885 0.2852; 0.7404 0.9877 0.7788; 0.7396 0.2327 0.0078; 0.7612 0.2491 0.5243; 0.7368 0.5072 0.2823; 0.7405 0.4957 0.7747; 0.7502 0.7483 0.0248; 0.7636 0.7549 0.5297", "O": "0.1620 0.1309 0.1386; 0.0895 0.1032 0.3742; 0.1754 0.1027 0.6161; 0.1018 0.1261 0.8690; 0.0900 0.3799 0.1431; 0.1403 0.3599 0.4046; 0.1081 0.3673 0.6517; 0.1468 0.3770 0.8992; 0.1381 0.6343 0.1182; 0.0800 0.6146 0.3796; 0.1697 0.6042 0.6161; 0.0869 0.6121 0.8617; 0.1093 0.8764 0.1590; 0.1490 0.8680 0.4038; 0.1069 0.8673 0.6509; 0.1405 0.8718 0.8970; 0.4181 0.1364 0.1293; 0.3396 0.1468 0.3741; 0.4224 0.1408 0.6281; 0.3439 0.1454 0.8767; 0.3700 0.3742 0.1396; 0.4008 0.3832 0.4000; 0.3592 0.3824 0.6477; 0.3946 0.3942 0.8923; 0.4020 0.6361 0.1249; 0.3429 0.6547 0.3814; 0.4181 0.6376 0.6308; 0.3296 0.6532 0.8714; 0.3570 0.8837 0.1504; 0.3982 0.8940 0.3977; 0.3593 0.8837 0.6513; 0.3915 0.8919 0.9002; 0.6686 0.0928 0.1280; 0.5922 0.1086 0.3796; 0.6728 0.1065 0.6289; 0.5972 0.1191 0.8881; 0.6273 0.3610 0.1458; 0.6479 0.3646 0.3993; 0.6080 0.3635 0.6475; 0.6385 0.3684 0.8939; 0.6501 0.6100 0.1300; 0.5853 0.6041 0.3742; 0.6694 0.6065 0.6244; 0.5863 0.6118 0.8796; 0.6027 0.8594 0.1489; 0.6446 0.8612 0.4012; 0.6084 0.8641 0.6517; 0.6371 0.8651 0.9009; 0.8962 0.1910 0.1279; 0.8438 0.1321 0.3837; 0.9258 0.1494 0.6256; 0.8459 0.1278 0.8757; 0.8938 0.3901 0.3744; 0.8571 0.3889 0.6436; 0.8862 0.3766 0.9111; 0.8914 0.6049 0.1389; 0.8313 0.6469 0.3771; 0.9194 0.6462 0.6223; 0.8404 0.6305 0.8815; 0.8502 0.8690 0.1530; 0.8990 0.8809 0.3992; 0.8587 0.8899 0.6486; 0.8809 0.8722 0.8972"}}, "run_times": ["tighter r²SCAN+rVV10 relaxations of the phases in our DFT code, 12 runs (95 atoms): 62 to 190 s each on 8 vCPUs (AMD EPYC, Intel Xeon).", "one route's r²SCAN+rVV10 relaxations and elastic bands in our DFT code, with starts and steps from PET-MAD, 3 runs (95 atoms): 1,091 to 1,779 s each on 4 vCPUs (AMD EPYC).", "a search for paths with PET-MAD, and its r²SCAN+rVV10 saddles in our DFT code (95 atoms): 884 s on 8 vCPUs (AMD EPYC).", "a search for paths with PET-MAD, and its r²SCAN+rVV10 saddles in our DFT code (95 atoms): 1,386 s on 16 vCPUs (AMD EPYC).", "r²SCAN+rVV10 single points in our DFT code, with a search for lower electronic states and Bader charges (95 atoms): 928 s on 8 vCPUs (AMD EPYC).", "the phases, bands and saddle relaxed again in r²SCAN, in our DFT code, with steps from PET-MAD (95 atoms): 2,036 s on 4 vCPUs (AMD EPYC).", "tighter r²SCAN relaxations of the phases in our DFT code (95 atoms): 170 s on 8 vCPUs (AMD EPYC).", "r²SCAN single points in our DFT code, with a search for lower electronic states (95 atoms): 401 s on 8 vCPUs (AMD EPYC).", "the phases, bands and saddle relaxed again in PBEsol, in our DFT code, with steps from PET-MAD (95 atoms): 1,290 s on 4 vCPUs (AMD EPYC).", "tighter PBEsol relaxations of the phases in our DFT code (95 atoms): 139 s on 8 vCPUs (AMD EPYC).", "PBEsol single points in our DFT code, with a search for lower electronic states (95 atoms): 299 s on 8 vCPUs (AMD EPYC).", "the phases, bands and saddle relaxed again in LDA, in our DFT code, with steps from PET-MAD (95 atoms): 2,262 s on 4 vCPUs (AMD EPYC).", "tighter LDA relaxations of the phases in our DFT code (95 atoms): 99 s on 8 vCPUs (AMD EPYC).", "LDA single points in our DFT code, with a search for lower electronic states (95 atoms): 239 s on 8 vCPUs (AMD EPYC).", "HSE06 single points in our DFT code, with a search for lower electronic states (95 atoms): 62 s on one H200.", "r²SCAN+rVV10 single points in our DFT code, with a search for lower electronic states and Berry phases (95 atoms): 1,219 s on 8 vCPUs (AMD EPYC).", "r²SCAN single points in our DFT code, with a search for lower electronic states and Berry phases (95 atoms): 1,105 s on 8 vCPUs (AMD EPYC).", "PBEsol single points in our DFT code, with a search for lower electronic states and Berry phases (95 atoms): 999 s on 8 vCPUs (AMD EPYC).", "LDA single points in our DFT code, with a search for lower electronic states and Berry phases (95 atoms): 1,112 s on 8 vCPUs (AMD EPYC).", "r²SCAN+rVV10 single points in our DFT code, with a search for lower electronic states, 2 runs (95 atoms): 128 to 149 s each on 8 vCPUs (AMD EPYC)."]}